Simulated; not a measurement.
{"formula": "SrNi2P2", "space_group": "I4/mmm", "property": "surface energy and work function", "of": {"face": "(1 0 1)", "termination": "P, with Ni at 0.36 Å beneath it as cut"}, "method": {"name": "r²SCAN on a slab", "program": "dft", "known_error": "In our r²SCAN tests, work functions were 0.2 eV too low on average and up to 0.7 (37 faces of 16 crystals), and five elements' mean surface energies within 21% of measurement; compounds' are untested."}, "notes": ["The slab has no spin, so any moment that Ni would take up at the face is left out.", "The surface stress is rough: in our test on one face of a metal, it went from 0.8 to 1.9 N/m with the mesh and the thickness.", "The cut breaks 17.5 Sr–P (3.22 Å), 8.7 Ni–Ni (2.75 Å) and 8.7 Ni–P (2.23 Å) bonds per nm², for the two new faces together.", "The slab is bare and stoichiometric. A learned potential (PET-OMat) chose its cut and starting positions, from which r²SCAN relaxed it. A reconstruction may have been missed, and no other thickness was tried."], "structure": {"cell": {"a": 3.887, "c": 11.105}, "sites": [["Sr", "2a", 0, 0, 0], ["Ni", "4d", 0, 0.5, 0.25], ["P", "4e", 0, 0, 0.3485]], "relaxed_in": "r²SCAN", "starting_structure": "a calculated one from the Materials Project", "slab": {"atoms": 20, "thickness_A": 14.7, "surface_cell": {"a": 3.89, "b": 6.2, "gamma": 108.3}}}, "values": {"surface_energy_J_per_m2": 0.95, "work_function_eV": 4.45, "tensile_surface_stress_averaged_over_directions_N_per_m": 1.3, "outer_atoms_move_out_from_slab_middle_A": {"P": 0.0}}, "ground_state": {"method": "r²SCAN", "program": "dft", "energy_above_hull_meV_per_atom": 0, "magnetic_order": "none"}, "notes_on_the_results": {"notes": ["The remaining notes are on the crystal's structure and ground state.", "The crystal's relaxation began in space group Immm with 15 atoms in the primitive cell, and ended within 0.03 Å of the higher symmetry of space group I4/mmm."]}, "run_times": {"this_property": ["The learned potential PET-OMat, first guess at the structure, which DFT may not use (5 atoms): 7 s on 4 vCPUs (AMD EPYC).", "The learned potential PET-OMat, screening and relaxations of candidate slabs, 3 runs (at most 112 atoms): from 26 s (1 face) to 3.4 min (12 faces) on 16 vCPUs, summing to 4.4 min.", "r²SCAN relaxation in a fixed cell (30 atoms, 50 k-points, cell with vacuum, 8 steps): 97 s on 16 vCPUs (AMD EPYC).", "r²SCAN single point (30 atoms, 98 k-points, cell with vacuum): 45 s on 16 vCPUs (AMD EPYC).", "r²SCAN single point, 2 runs: 33 s (10 atoms, 1,200 k-points) and 91 s (5 atoms, 2,450 k-points) on 4 vCPUs.", "r²SCAN relaxation in a fixed cell, 2 runs (cell with vacuum): 31 s (30 atoms, 49 k-points, 4 steps) and 34 s (20 atoms, 60 k-points, 5 steps) on 16 vCPUs (AMD EPYC).", "r²SCAN single point, 2 runs (cell with vacuum): 29 s (20 atoms, 196 k-points) and 46 s (30 atoms, 100 k-points) on 16 vCPUs (AMD EPYC).", "r²SCAN single point (5 atoms, 3,528 k-points): 56 s on 4 vCPUs (AMD EPYC).", "Together these used 2.6 vCPU-hours.", "These runs were for 3 cuts of its faces together."]}}